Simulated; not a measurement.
{"formula": "Bi3GaS6", "space_group": "Cmc2_1", "property": "electronic permittivity and Born charges", "method": {"name": "HSE06 perturbation theory, with the ions held, on the structure from r²SCAN+rVV10", "program": "dft", "known_error": "In our tests of HSE06 on 19 crystals without moments, the electronic permittivity was typically 2% from the measured one, and at worst 35% too low."}, "notes": ["The indices and the reflectance, at normal incidence, hold well below the gap and above the vibrations, and the polarisability is by Clausius and Mossotti's relation. A single permittivity is a mean over directions, and the single index and the reflectance follow from the mean electronic permittivity. The principal indices are listed lowest first, and the birefringence is their spread.", "Tensors have x along a and y in the plane of a and b, and a Born tensor is that of the atom at its site's listed position, with a row for each direction of the field. An element's sites are numbered in the structure's order.", "The structure's stability wasn't tested in HSE06.", "The values leave out spin–orbit coupling.", "The remaining notes are on the crystal's structure and ground state.", "Without spin–orbit coupling, the gap in r²SCAN+rVV10 of a compound of Pb, Bi or Po can be far wider than the real one, as it is in PbTe and Bi₂Te₃.", "With spin–orbit coupling a gap in r²SCAN+rVV10 is usually too narrow, so it needn't be nearer the real one than the gap without."], "caution": "Some of these results are doubtful; see the notes after them.", "values": {"electronic_permittivity": 10.5, "refractive_index": 3.23, "principal_refractive_indices": [3.189, 3.227, 3.283], "birefringence": 0.094, "reflectance_below_the_gap": 0.278, "electronic_polarisability_Å3_per_formula_unit": 44.2, "electronic_permittivity_tensor": [[10.8, 0, 0], [0, 10.2, 0], [0, 0, 10.4]], "born_charges_e": [{"site": "Bi1", "mean": 5.46, "tensor": [[6.19, 0, 0], [0, 5.07, -0.35], [0, -0.59, 5.13]]}, {"site": "Bi2", "mean": 5.95, "tensor": [[6.57, 0.57, 0.31], [0.33, 5.79, -0.16], [0.53, -0.07, 5.5]]}, {"site": "Ga", "mean": 2.68, "tensor": [[2.08, 0, 0], [0, 2.13, -0.29], [0, 0.17, 3.83]]}, {"site": "S1", "mean": -3.08, "tensor": [[-2.79, 0, 0], [0, -2.63, -0.01], [0, 0.28, -3.81]]}, {"site": "S2", "mean": -3.56, "tensor": [[-4.09, 0, 0], [0, -3.49, 1.1], [0, 0.7, -3.11]]}, {"site": "S3", "mean": -3.49, "tensor": [[-4.26, -0.23, -1.04], [-0.13, -2.54, -0.24], [-0.71, -0.21, -3.68]]}, {"site": "S4", "mean": -3.21, "tensor": [[-3.0, 0.51, 0.83], [0.52, -3.78, -0.87], [0.79, -0.66, -2.84]]}]}, "structure": {"cell": {"a": 10.984, "b": 13.597, "c": 6.538}, "sites": [["Bi", "4a", 0, 0.1019, 0], ["Bi", "8b", 0.1861, 0.3959, 0.0706], ["Ga", "4a", 0, 0.3022, 0.6146], ["S", "4a", 0, 0.2798, 0.2744], ["S", "4a", 0, 0.4553, 0.7572], ["S", "8b", 0.1608, 0.028, 0.2877], ["S", "8b", 0.1639, 0.2353, 0.7826]], "relaxed_in": "r²SCAN+rVV10", "starting_structure": "a calculated one from the Alexandria database"}, "ground_state": {"method": "r²SCAN+rVV10", "program": "dft", "energy_above_hull_meV_per_atom": 34, "magnetic_order": "none"}, "notes_on_the_results": {"notes": ["Those differ slightly, which adds to the error of any difference between the runs, and can by itself fail a check.", "The field's first k-mesh was too coarse, so HSE06's response is from a finer one."]}, "run_times": {"this_property": ["HSE06 single point (20 atoms, 8 k-points): 15 s on 16 vCPUs (AMD EPYC).", "HSE06 DFPT permittivity and Born charges with their ground state (20 atoms, 8 k-points): 25 min on 16 vCPUs (Intel Xeon).", "r²SCAN DFPT permittivity and Born charges with their ground state (20 atoms, 8 k-points): 52 s on 16 vCPUs (AMD EPYC).", "r²SCAN DFPT permittivity and Born charges with their ground state (20 atoms, 36 k-points, further k-points of its own for the field's response): 52 s on 16 vCPUs (AMD EPYC).", "HSE06 DFPT permittivity and Born charges with their ground state (20 atoms, 54 k-points, further k-points of its own for the field's response): 6.8 min on 32 vCPUs (Intel Xeon).", "Together these used 11 vCPU-hours."]}}